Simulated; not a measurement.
{"formula": "OsAs2", "space_group": "Pnnm", "property": "an insulator's optical gap, which is its quasiparticle gap less the exciton's binding", "method": {"name": "G₀W₀ with the Wannier–Mott model, starting from the crystal as relaxed in r²SCAN", "program": "dft", "as_run": ["Optical gap by G₀W₀, with the Wannier–Mott model in place of the Bethe–Salpeter equation, in the DFT code, from r²SCAN's states on its structure from r²SCAN. Spin–orbit coupling, phonons and the ions' screening are left out."], "by_quantity": ["optical gap: G₀W₀ and the Wannier–Mott model, for the lowest exciton, which may be dark or indirect; estimated for the indirect exciton, with the direct one at 1.22 eV, and with the binding by the Wannier–Mott model"], "in_general": "The lowest singlet exciton's binding energy is taken off G₀W₀'s gap from r²SCAN, which copper can make 1 eV too low. Spin–orbit coupling, phonons and the ions' screening are left out. The result missed 45 measured optical gaps above 3 eV by 0.4 eV on average, against HSE06's 0.8. It was 0.3 eV too high in d⁰ and f⁰ oxides under 5 eV, probably partly because our basis is incomplete, and averaged 0.3 too low above 5 eV. The DFT code calculates the quasiparticle levels and solves the equation. Our own scripts extrapolate both in k-points and basis, subtract the binding from the gap, and solve the Wannier–Mott model for an exciton that is too wide.", "caveats": ["No parameter was fitted to measurement, but r²SCAN is G₀W₀'s usual start here because it came nearest to measured gaps in tests, which may have included this crystal."]}, "notes": ["Optical gap by G₀W₀, with the Wannier–Mott model in place of the Bethe–Salpeter equation, in the DFT code, from r²SCAN's states on its structure from r²SCAN. Spin–orbit coupling, phonons and the ions' screening are left out."], "caution": "Some of these results are doubtful; see the notes after them.", "structure": {"cell": {"a": 5.42, "b": 6.208, "c": 3.041}, "sites": [["Os", "2a", 0, 0, 0], ["As", "4g", 0.171, 0.3664, 0]], "relaxed_in": "r²SCAN", "starting_structure": "a measured one from the Crystallography Open Database"}, "values": {"optical_gap_by_G₀W₀_and_the_Wannier–Mott_model_in_eV": "0.95 (estimated for the indirect exciton, with the direct one at 1.22 eV, and with the binding by the Wannier–Mott model)", "energy_of_the_lowest_direct_exciton_by_G₀W₀_and_the_Wannier–Mott_model_in_eV": 1.22, "excess_of_the_least_direct_gap_over_the_band_gap_by_G₀W₀_before_the_exciton_in_eV": 0.26, "binding_energy_of_the_exciton_that_the_optical_gap_counts_in_eV": "0.03 (by the Wannier–Mott model)", "band_gap_by_G₀W₀_before_the_exciton_in_eV": 0.98, "is_found_to_have_a_dark_or_weak_lowest_exciton_with_no_bright_line_within_0.4_eV_(counted_as_no_if_its_brightness_isn't_calculated)": false}, "notes_on_the_results": {"notes": ["Band gap by G₀W₀: 0.98 eV, indirect, from a point near k = (0, 0.37, 0.19) to a point near k = (0, 0, 0.21). The least direct gap is 1.25 eV, at a point near k = (0.01, 0.25, 0.22). Here k is in the reciprocal axes of the conventional cell.", "The bands' curvature at r²SCAN's least direct gap suggests, by its mean over directions, an exciton with a radius of 20 Å, too wide for the equation's k-meshes, so the equation wasn't tried. The Wannier–Mott model stands in, with r²SCAN's masses and an electronic permittivity of 17.89 by perturbation theory. It gives a binding energy of 0.03 eV. The model is solved variationally, with a hydrogen-like orbit that has its own radius along each axis, since a mean over directions would bind this exciton too weakly. The exciton's brightness isn't calculated.", "Optical gap: 0.95 eV, with a numerical error of about 0.08 eV. That is an estimate of the indirect exciton's energy. Only the direct exciton is calculated, which lies at 1.22 eV, and the indirect one is taken to be bound as strongly. Light makes an indirect exciton only with a phonon, so absorption begins weakly.", "Spin–orbit coupling narrows r²SCAN's gap by 0.03 eV, which isn't included."], "on_the_method": {"caveats": ["The bands' curvature at r²SCAN's least direct gap suggests, by its mean over directions, an exciton with a radius of 20 Å, too wide for the equation's k-meshes, so the equation wasn't tried. The Wannier–Mott model stands in, with r²SCAN's masses and an electronic permittivity of 17.89 by perturbation theory. It gives a binding energy of 0.03 eV.", "Optical gap: 0.95 eV, with a numerical error of about 0.08 eV. That is an estimate of the indirect exciton's energy."], "uncertainty_of_the_calculation": {"optical gap": "0.08 eV"}}}, "run_times": {"this_calculation": ["G₀W₀@r²SCAN quasiparticle energies with their ground state, 4 runs (6 atoms): from 4 s (6 k-points, 278 bands, 100 eV screening cutoff) to 14 s (64 k-points, 278 bands, 100 eV screening cutoff) on 4 vCPUs (AMD EPYC), summing to 38 s.", "G₀W₀@r²SCAN quasiparticle energies with their ground state, 2 runs (6 atoms): 13 s (128 k-points, 278 bands, 100 eV screening cutoff) and 35 s (6 k-points, 1,905 bands, 400 eV screening cutoff) on 16 vCPUs.", "r²SCAN single point with band energies, 4 runs (6 atoms): from 4 s (224 k-points, bands at 5 k-points) to 6 s (360 k-points, bands at 1 k-point) on 4 vCPUs (AMD EPYC), summing to 21 s.", "r²SCAN DFPT permittivity and Born charges with their ground state (6 atoms, 450 k-points, 1,800-point k-mesh for the field's response in a reduced basis, 2,640-point k-mesh for the sum of the electric susceptibility): 93 s on 16 vCPUs (AMD EPYC).", "r²SCAN+SOC single point with band energies (6 atoms, 144 k-points, with a search for the band edges over many further k-points): 5 s on 16 vCPUs (AMD EPYC).", "Together these used 43 vCPU-minutes."]}}